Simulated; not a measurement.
{"formula": "AgCuPO4", "space_group": "P2_1/c", "property": "relaxed structure and formation energy", "method": {"name": "r²SCAN", "program": "dft", "known_error": "On oxides and halides in our tests, it missed measured formation enthalpies by 0.07 eV per atom and volumes by 1% on average. Its competing phases and elements may have used any of our builds. Put on one zero, their energies agreed within 0.13 meV per atom in nine of ten, but about one magnetic run in fifty ended in another state."}, "notes": ["A learned potential took the relaxation's first steps, and DFT finished it. No distortion of lower symmetry was looked for, except any that an order of spins or orbitals brings, so the crystal may be unstable against one.", "The hull is built from a list of measured and predicted phases of these elements, in the same method. Most of those were relaxed by a learned potential and then loosely by DFT, which in a few left the potential's cell as it was.", "In our tests the cohesive energies of 22 transition metals missed by 0.4 eV per atom on average, and a compound carries its elements' errors in proportion.", "A label such as O1 counts that element's sites, in the structure's order.", "The formation energy is relative to fcc Ag, fcc Cu, black P (measured enthalpies usually start from red P or else from white P, which lies higher) and O₂ molecules.", "r²SCAN binds monovalent Cu in oxides too weakly against divalent Cu and the metal, by about 0.1 eV for each Cu atom in our test against measurement. So it makes Cu₂O unstable against CuO and Cu, though the real one is stable.", "r²SCAN can choose the wrong magnetic order, or give one to a crystal that really has none."], "caution": "Some of these results are doubtful; see the notes after them.", "values": {"formation_energy_eV_per_atom": -1.499, "energy_above_hull_meV_per_atom": 3, "cohesive_energy_eV_per_atom": 4.57, "band_gap_eV": 1.0, "gap_is_direct": true, "least_direct_gap_eV": 1.0, "density_g_per_cm3": 5.4, "volume_Å3_per_atom": 11.7, "magnetic_order": "antiferromagnetic", "kind_of_order_is_decided_in_this_method": true, "net_moment_μB_per_formula_unit": 0.0, "dimensions_of_bonding": 3, "is_polar": false, "nearest_neighbours_Å": {"P–O": 1.52, "Cu–O": 1.9, "Ag–O": 2.33}, "neighbours": {"Ag": "6 O at 2.33 to 2.80 Å and 2 Ag at 3.07 Å [1 more O at 3.20 Å]", "Cu": "5 O (4 at 1.90 to 2.00 and 1 at 2.71 Å) [1 more O at 2.89 Å]", "P": "4 O at 1.52 to 1.58 Å", "O1": "1 P at 1.52 Å and 3 Ag (1 at 2.33, 1 at 2.49 and 1 at 2.54 Å)", "O2": "1 P at 1.53 Å, 1 Cu at 1.90 Å (P–O–Cu 145°) and 2 Ag at 2.60 and 2.80 Å", "O3": "1 P at 1.55 Å, 2 Cu at 1.96 and 2.71 Å and 1 Ag at 2.40 Å", "O4": "1 P at 1.58 Å and 2 Cu at 1.93 and 2.00 Å"}, "shortest_distances_of_other_pairs_Å": {"Cu–Cu": 3.03, "Ag–Cu": 3.37}, "lowest_mixture_of_other_formulas": [{"formula": "Cu3(PO4)2", "space_group": "P-1", "share_of_atoms": 0.619, "formation_energy_eV_per_atom": -1.667, "structure_is_from": "the Materials Project"}, {"formula": "Ag3PO4", "space_group": "C2/c", "share_of_atoms": 0.381, "formation_energy_eV_per_atom": -1.234, "structure_is_by_analogy": true}], "energy_above_that_mixture_meV_per_atom": 3}, "measured": ["Measured at 293 K: a = 7.837 Å, b = 5.627 Å, c = 7.494 Å and β = 99.07° (Inorganic Chemistry, 2006; COD 4332531). The relaxed volume is 0.4% larger. In the measured cell, the relaxed fractional coordinates put every atom within 0.09 Å of its measured place.", "Measured: volume 11.65 Å³/atom (293 K, diffraction)."], "structure": {"cell": {"a": 7.865, "b": 5.594, "c": 7.535, "beta": 98.68}, "sites": [["Ag", "4e", 0.0688, 0.1195, 0.3071], ["Cu", "4e", 0.4076, 0.1203, 0.6384], ["P", "4e", 0.2754, 0.6172, 0.4912], ["O", "4e", 0.1053, 0.7473, 0.4892], ["O", "4e", 0.2723, 0.0143, 0.8123], ["O", "4e", 0.3109, 0.0592, 0.1519], ["O", "4e", 0.4274, 0.6965, 0.0192]], "relaxed_in": "r²SCAN", "before_relaxation": {"source": "a measured one from the Crystallography Open Database", "space_group": "P2_1/c", "cell": {"a": 7.837, "b": 5.627, "c": 7.494, "beta": 99.07}, "sites": [["Ag", "4e", 0.0713, 0.1093, 0.3091], ["Cu", "4e", 0.4166, 0.1205, 0.6467], ["P", "4e", 0.2754, 0.615, 0.4925], ["O", "4e", 0.099, 0.737, 0.492], ["O", "4e", 0.276, 0.013, 0.812], ["O", "4e", 0.315, 0.049, 0.148], ["O", "4e", 0.428, 0.695, 0.02]]}}, "notes_on_the_results": {"notes": ["Through its 6 O, Ag shares edges with 3 Ag, 1 Cu and 1 P, and corners with 2 Ag (Ag–O–Ag 112°), 2 Cu and 4 P. Through its 5 O, Cu shares edges with 1 Ag and 1 Cu, and corners with 2 Ag, 2 Cu (Cu–O–Cu 95°) and 5 P. Through its 4 O, P shares an edge with 1 Ag, and corners with 4 Ag and 5 Cu.", "The Ag₃PO₄ in the mixture lies 12 meV per atom below a measured form, which is in space group P-43n (COD 1007043).", "Another structure of this formula, a measured one (COD 1509291) in space group Pbca, lies 3 meV per atom above the crystal, which counts as a tie, and its volume is about 3% larger.", "The relaxed crystal is itself among the listed phases, one from the Materials Project, and the Materials Project or the COD lists a sample in its space group.", "The band gap is direct, at the zone-boundary point k = (0, 0.5, 0). The valence bands are as high at a point near k = (0.5, 0.34, 0), to within 0.01 eV. The conduction bands are as low at the zone-boundary point k = (0.5, 0.5, 0), to within 0.01 eV. Here k is in the reciprocal axes of the conventional cell.", "Without a U, the gap in r²SCAN of a compound with moments on an open d shell can be several times too narrow."]}, "run_times": {"relaxation_and_ground_state": ["The learned potential PET-MAD, first guess at the structure, which DFT may not use (28 atoms): 16 s on 4 vCPUs (AMD EPYC).", "r²SCAN single point, 21 runs (spin-polarised): from 9 s (28 atoms, 32 k-points) to 47 s (56 atoms, 36 k-points, light settings) on 16 vCPUs (AMD EPYC), summing to 8.2 min.", "r²SCAN single point (28 atoms, 54 k-points, light settings): 15 s on 4 vCPUs (AMD EPYC).", "r²SCAN relaxation, 2 runs (28 atoms, 54 k-points, spin-polarised): 26 s (7 steps) and 41 s (6 steps) on 16 vCPUs (AMD EPYC).", "r²SCAN single point with band energies, 2 runs (28 atoms, 120 k-points, spin-polarised): 56 s (bands at 32 k-points) and 66 s (bands at 75 k-points) on 16 vCPUs (AMD EPYC).", "Together these used 3.1 vCPU-hours."]}}